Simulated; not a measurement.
{"formula": "Ba2ScGeO6", "space_group": "Fm-3m", "property": "relaxed structure and formation energy", "method": {"name": "r²SCAN", "program": "dft", "known_error": "On oxides and halides in our tests, it missed measured formation enthalpies by 0.07 eV per atom and volumes by 1% on average. Its competing phases and elements may have used any of our builds. Put on one zero, their energies agreed within 0.13 meV per atom in nine of ten, but about one magnetic run in fifty ended in another state."}, "notes": ["A learned potential took the relaxation's first steps, and DFT finished it. No distortion of lower symmetry was looked for, except any that an order of spins or orbitals brings, so the crystal may be unstable against one.", "The hull is built from a list of measured and predicted phases of these elements, in the same method. Most of those were relaxed by a learned potential and then loosely by DFT, which in a few left the potential's cell as it was.", "In our tests the cohesive energies of 22 transition metals missed by 0.4 eV per atom on average, and a compound carries its elements' errors in proportion.", "The states at the Fermi level are averaged over about 0.1 eV.", "The formation energy is relative to bcc Ba, hcp Sc (ferromagnetic in r²SCAN, unlike the real metal; the moments lower that metal by about 40 meV per Sc atom), diamond Ge and O₂ molecules.", "Our list of phases has no other structure of this formula, so none was compared.", "r²SCAN can give a metal moments that are too large, or that the real one lacks, and can choose the wrong order."], "caution": "Some of these results are doubtful; see the notes after them.", "values": {"formation_energy_eV_per_atom": -2.781, "energy_above_hull_meV_per_atom": 87, "cohesive_energy_eV_per_atom": 5.68, "band_gap_eV": 0.0, "states_at_fermi_level_per_eV_per_atom": 0.5, "unenhanced_sommerfeld_coefficient_mJ_per_K2_per_mol_of_atoms": 1.17, "density_g_per_cm3": 6.16, "volume_Å3_per_atom": 13.16, "magnetic_order": "ferromagnetic", "kind_of_order_is_decided_in_this_method": true, "net_moment_μB_per_formula_unit": 1.0, "dimensions_of_bonding": 3, "is_polar": false, "nearest_neighbours_Å": {"Ge–O": 1.92, "Sc–O": 2.12, "Ba–O": 2.86}, "neighbours": {"Ba": "12 O at 2.86 Å [BaO₁₂ cuboctahedron]", "Sc": "6 O at 2.12 Å [ScO₆ octahedron]", "Ge": "6 O at 1.92 Å [GeO₆ octahedron]", "O": "1 Ge at 1.92 Å, 1 Sc at 2.12 Å (Ge–O–Sc 180°) and 4 Ba at 2.86 Å"}, "shortest_distances_of_other_pairs_Å": {"Ba–Sc": 3.5, "Ba–Ge": 3.5}, "lowest_mixture_of_other_formulas": [{"formula": "Ba2GeO4", "space_group": "P2_1/c", "share_of_atoms": 0.7, "formation_energy_eV_per_atom": -2.717, "structure_is_from": "the Materials Project"}, {"formula": "Sc2O3", "space_group": "Ia-3", "share_of_atoms": 0.25, "formation_energy_eV_per_atom": -3.857, "structure_is_from": "the Materials Project"}, {"formula": "O2", "space_group": "C2/m", "share_of_atoms": 0.05, "formation_energy_eV_per_atom": -0.028, "structure_is_from": "the Materials Project"}], "energy_above_that_mixture_meV_per_atom": 87}, "structure": {"cell": {"a": 8.074}, "sites": [["Ba", "8c", 0.25, 0.25, 0.25], ["Sc", "4a", 0, 0, 0], ["Ge", "4b", 0.5, 0.5, 0.5], ["O", "24e", 0.2624, 0, 0]], "relaxed_in": "r²SCAN", "before_relaxation": {"source": "a calculated one from the Alexandria database", "space_group": "Fm-3m", "cell": {"a": 8.17}, "sites": [["Ba", "8c", 0.25, 0.25, 0.25], ["Sc", "4a", 0, 0, 0], ["Ge", "4b", 0.5, 0.5, 0.5], ["O", "24e", 0.2616, 0, 0]]}}, "notes_on_the_results": {"notes": ["Through its 12 O, Ba shares faces with 6 Ba, 4 Sc and 4 Ge, and corners with 12 Ba. Through its 6 O, Sc shares faces with 8 Ba, and corners with 6 Ge. Through its 6 O, Ge shares faces with 8 Ba, and corners with 6 Sc.", "The crystal's carriers and moments are those of holes in its anions' p bands. A functional without exact exchange spreads such holes too far, and so can a hybrid on the same symmetric structure. A real crystal would probably trap them, on single anions or in bonds between two, and not be a magnetic metal."]}, "run_times": {"relaxation_and_ground_state": ["The learned potential PET-MAD, first guess at the structure, which DFT may not use (10 atoms): 10 s on 4 vCPUs (AMD EPYC).", "r²SCAN single point, 11 runs: from 5 s (10 atoms, 6×6×6 k-mesh, light settings) to 44 s (20 atoms, 108 k-points, spin-polarised, light settings) on 4 vCPUs, summing to 3.2 min.", "r²SCAN relaxation (10 atoms, 7×7×7 k-mesh, spin-polarised, 3 steps): 7 s on 16 vCPUs (AMD EPYC).", "r²SCAN single point with band energies (10 atoms, 9×9×9 k-mesh, bands at 72 k-points, spin-polarised): 9 s on 16 vCPUs (AMD EPYC).", "r²SCAN single point with band energies (10 atoms, 9×9×9 k-mesh, bands at 5 k-points, spin-polarised): 13 s on 4 vCPUs (Intel Xeon).", "Together these used 19 vCPU-minutes."]}}